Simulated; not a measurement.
{"formula": "Zr4TiAl3", "space_group": "Pmma", "property": "altermagnetism and spin splitting", "method": {"name": "r²SCAN", "program": "dft", "known_error": "Its classing of a given order agreed with a second analysis for all 137 antiferromagnets in our tests, so it is as sure as the calculated order and structure."}, "notes": ["The remaining notes are on the crystal's structure and ground state.", "r²SCAN can give a metal moments that are too large, or that the real one lacks, and can choose the wrong order."], "structure": {"cell": {"a": 9.857, "b": 6.248, "c": 5.11}, "sites": [["Zr", "4g", 0, 0.2509, 0], ["Zr", "4k", 0.25, 0.2517, 0.379], ["Ti", "2c", 0, 0, 0.5], ["Al", "2d", 0, 0.5, 0.5], ["Al", "2e", 0.25, 0, 0.8634], ["Al", "2f", 0.25, 0.5, 0.8662]], "relaxed_in": "r²SCAN", "starting_structure": "a calculated one from the Alexandria database"}, "values": {"is_altermagnet": false, "largest_spin_moment_within_a_sphere_μB": 1.3, "best_other_order_less_best_altermagnet_meV_per_magnetic_atom": -79}, "ground_state": {"method": "r²SCAN", "program": "dft", "energy_above_hull_meV_per_atom": 95, "magnetic_order": "antiferromagnetic"}, "notes_on_the_results": {"notes": ["In the calculated order, spins are parallel out to 5.11 Å, and opposed in all of the Ti–Ti pairs at 6.25 Å and in none at 7.10 Å. The real crystal's pattern can be another.", "It isn't an altermagnet, since a translation takes one spin's atoms to the other's, which makes the two spins' bands the same at every k-point. Of the orders that were searched, the best altermagnet lies 79 meV per Ti higher. That compares the best order of each sort on the structure and k-points of the search's rougher runs, and so leaves out what each gains by relaxing."]}}